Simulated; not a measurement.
{"formula": "ScAgAuAl", "space_group": "F-43m", "property": "Mössbauer parameters", "of": {"nucleus": "197Au"}, "method": {"name": "r²SCAN", "program": "dft", "known_error": "In our tests on ten salts, and no alloy, its splittings missed the measured ones by 0.4 mm/s on average, and by as much where they were small."}, "notes": ["The parameters are for atoms at rest. They are calculated with harder PAW data than usual. Velocities are for the γ ray of 77.3 keV.", "The line was fitted to shifts from −1.47 to +2.45 mm/s, so one outside that range may be further off.", "The values leave out spin–orbit coupling."], "values": {"sites": {"Au": {"isomer_shift_mm_per_s": null, "quadrupole_splitting_mm_per_s": 0}}}, "structure": {"cell": {"a": 6.544}, "sites": [["Sc", "4a", 0, 0, 0], ["Ag", "4c", 0.25, 0.25, 0.25], ["Au", "4d", 0.75, 0.75, 0.75], ["Al", "4b", 0.5, 0.5, 0.5]], "relaxed_in": "r²SCAN", "starting_structure": "a calculated one from the Alexandria database"}, "ground_state": {"method": "r²SCAN", "program": "dft", "energy_above_hull_meV_per_atom": 62, "magnetic_order": "none"}, "notes_on_the_results": {"notes": ["At Au the isomer shift comes out as +4.58 mm/s.", "By Löwdin's projections, Au's d orbitals hold 9.58 electrons. These counts move charge from anions to cations, so they compare only between sites with like neighbours, and to about 0.03 electron.", "The isomer shift is against a source in Pt, from the density at the nucleus by a straight line that is fitted to the measured shifts of 12 sites. It misses those by nearly a fifth of their range, so the shift isn't given as a value."]}, "run_times": {"this_property": ["r²SCAN single point with electric field gradients, 2 runs (4 atoms, 800 eV cutoff): 20 s (18×18×18 k-mesh) and 39 s (24×24×24 k-mesh) on 4 vCPUs (AMD EPYC).", "r²SCAN single point (4 atoms, 15×15×15 k-mesh): 7 s on 4 vCPUs (AMD EPYC).", "Together these used 4.4 vCPU-minutes."]}}